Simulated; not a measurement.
{"formula": "C28H24Co2N6O12", "space_group": "P-1", "property": "relaxed structure and formation energy", "method": {"name": "r²SCAN+rVV10", "program": "dft", "known_error": "On molecular and organic crystals with hydrogen in our tests, none with a Hubbard U, it put 14 formation energies 0.1 eV per atom below their measured enthalpies, and made volumes 5% too small, on average. Its competing phases and elements may have used any of our builds. Put on one zero, their energies agreed within 0.13 meV per atom in nine of ten, but about one magnetic run in fifty ended in another state."}, "notes": ["DFT took every step of the relaxation. No distortion of lower symmetry was looked for, except any that an order of spins or orbitals brings, so the crystal may be unstable against one.", "The hull is built from a list of measured and predicted phases of these elements, in the same method. Most of those were relaxed by a learned potential and then loosely by DFT, which in a few left the potential's cell as it was.", "The formula unit of a net moment is CoC₁₄O₆N₃H₁₂.", "In our tests the cohesive energies of 22 transition metals missed by 0.4 eV per atom on average, and a compound carries its elements' errors in proportion.", "The formation energy leaves out zero-point energy, which matters with so much hydrogen, and in our tests those of compounds rich in N–H bonds lay 0.06 to 0.19 eV per atom below their measured enthalpies.", "An organic compound can lie far above the hull and still keep, since its bonds change only over high barriers.", "The groups are judged by their atoms' distances, and leave out bonds to metals.", "A label such as N1 counts that element's sites, in the structure's order.", "The formation energy is relative to N₂ molecules, H₂ molecules, ferromagnetic fcc Co (lower in r²SCAN+rVV10 than its usual form), graphite and O₂ molecules.", "Our list of phases has no other structure of this formula, so none was compared.", "Without a U, the gap in r²SCAN+rVV10 of a compound with moments on an open d shell can be several times too narrow.", "r²SCAN+rVV10 can choose the wrong magnetic order, or give one to a crystal that really has none."], "caution": "Some of these results are doubtful; see the notes after them.", "structure": {"cell": {"a": 7.69, "b": 7.828, "c": 11.696, "alpha": 101.84, "beta": 96.76, "gamma": 98.39}, "sites": [["N", "2i", 0.0171, 0.3113, 0.1454], ["N", "2i", 0.1542, 0.3189, 0.4549], ["N", "2i", 0.3066, 0.0904, 0.9577], ["H", "2i", 0.0415, 0.1477, 0.8147], ["H", "2i", 0.0622, 0.2749, 0.5035], ["H", "2i", 0.0599, 0.9673, 0.4086], ["H", "2i", 0.2146, 0.714, 0.1201], ["H", "2i", 0.224, 0.6148, 0.904], ["H", "2i", 0.2265, 0.434, 0.5078], ["H", "2i", 0.2595, 0.234, 0.1814], ["H", "2i", 0.29, 0.0241, 0.8708], ["H", "2i", 0.4829, 0.3897, 0.9208], ["H", "2i", 0.4383, 0.1517, 0.6809], ["H", "2i", 0.5254, 0.4519, 0.8081], ["H", "2i", 0.4867, 0.3879, 0.4155], ["Co", "2i", 0.0119, 0.3941, 0.3177], ["C", "2i", 0.034, 0.1944, 0.9076], ["C", "2i", 0.108, 0.7299, 0.0559], ["C", "2i", 0.1143, 0.6735, 0.9363], ["C", "2i", 0.1566, 0.2403, 0.1122], ["C", "2i", 0.169, 0.177, 0.9933], ["C", "2i", 0.1966, 0.0118, 0.3996], ["C", "2i", 0.23, 0.6959, 0.3431], ["C", "2i", 0.2638, 0.1917, 0.4211], ["C", "2i", 0.2776, 0.8109, 0.6587], ["C", "2i", 0.3042, 0.888, 0.3638], ["C", "2i", 0.4369, 0.248, 0.4046], ["C", "2i", 0.4462, 0.0648, 0.031], ["C", "2i", 0.4567, 0.8754, 0.6324], ["C", "2i", 0.4781, 0.9439, 0.3476], ["O", "2i", 0.0688, 0.6556, 0.3614], ["O", "2i", 0.1829, 0.9153, 0.7036], ["O", "2i", 0.2256, 0.6421, 0.6353], ["O", "2i", 0.3181, 0.5787, 0.3083], ["O", "2i", 0.456, 0.4712, 0.8726], ["O", "2i", 0.5122, 0.8657, 0.8641]], "relaxed_in": "r²SCAN+rVV10", "before_relaxation": {"source": "a measured one from the Crystallography Open Database", "space_group": "P-1", "cell": {"a": 7.813, "b": 7.941, "c": 11.673, "alpha": 100.09, "beta": 95.84, "gamma": 99.37}, "sites": [["N", "2i", 0.0342, 0.317, 0.1462], ["N", "2i", 0.1628, 0.3201, 0.4551], ["N", "2i", 0.3019, 0.0754, 0.9601], ["H", "2i", 0.0459, 0.1477, 0.8312], ["H", "2i", 0.0557, 0.2853, 0.4641], ["H", "2i", 0.086, 0.9813, 0.4097], ["H", "2i", 0.1817, 0.7185, 0.109], ["H", "2i", 0.1854, 0.616, 0.9126], ["H", "2i", 0.2054, 0.4296, 0.4675], ["H", "2i", 0.2543, 0.2314, 0.1684], ["H", "2i", 0.2829, 0.0133, 0.8903], ["H", "2i", 0.4148, 0.3356, 0.8848], ["H", "2i", 0.453, 0.1257, 0.6785], ["H", "2i", 0.4679, 0.4139, 0.7952], ["H", "2i", 0.4849, 0.3714, 0.412], ["Co", "2i", 0.0225, 0.4052, 0.3199], ["C", "2i", 0.0429, 0.1892, 0.9105], ["C", "2i", 0.0922, 0.7307, 0.0539], ["C", "2i", 0.0935, 0.6689, 0.9359], ["C", "2i", 0.165, 0.24, 0.1117], ["C", "2i", 0.1734, 0.1718, 0.9943], ["C", "2i", 0.2015, 0.0192, 0.3994], ["C", "2i", 0.231, 0.7078, 0.3453], ["C", "2i", 0.2699, 0.1959, 0.4195], ["C", "2i", 0.2748, 0.8042, 0.6623], ["C", "2i", 0.3063, 0.8981, 0.3636], ["C", "2i", 0.44, 0.2529, 0.4], ["C", "2i", 0.4524, 0.0716, 0.0269], ["C", "2i", 0.4565, 0.8682, 0.6376], ["C", "2i", 0.4771, 0.9547, 0.3453], ["O", "2i", 0.07, 0.6652, 0.3601], ["O", "2i", 0.1829, 0.9076, 0.7038], ["O", "2i", 0.2203, 0.6389, 0.6403], ["O", "2i", 0.3192, 0.5947, 0.3151], ["O", "2i", 0.4556, 0.4326, 0.8676], ["O", "2i", 0.4891, 0.8332, 0.8794]]}}, "values": {"formation_energy_eV_per_atom": -0.395, "energy_above_hull_meV_per_atom": 178, "cohesive_energy_eV_per_atom": 5.18, "band_gap_eV": 2.03, "gap_is_direct": false, "least_direct_gap_eV": 2.07, "density_g_per_cm3": 1.86, "volume_Å3_per_atom": 9.36, "magnetic_order": "antiferromagnetic", "kind_of_order_is_decided_in_this_method": false, "net_moment_μB_per_formula_unit": 0.0, "covalent_groups_of_non_metals_per_formula_unit": {"C12H10N4O2": 1, "C8H5NO4": 2, "H2O": 2}, "dimensions_of_bonding": 2, "is_polar": false, "nearest_neighbours_Å": {"H–O": 0.96, "N–H": 1.02, "H–C": 1.08, "C–O": 1.22, "N–C": 1.34, "C–C": 1.39, "Co–O": 1.97}, "neighbours": {"N1": "2 C at 1.34 Å (120° apart) and 1 Co at 1.99 Å", "N2": "2 H at 1.02 Å (105° apart), 1 C at 1.42 Å and 1 Co at 2.07 Å (C–N–Co 116°)", "N3": "1 H at 1.03 Å and 2 C at 1.36 and 1.40 Å (C–N–C 125°)", "H1, H3, H4, H5, H7, H10 and H12": "1 C at 1.08 to 1.09 Å", "H2, H6 and H8": "1 N at 1.02 to 1.03 Å, facing 1 O at 1.97 to 2.00 Å (N–H···O 145 to 162°)", "H9": "1 O at 0.96 Å, facing 1 O at 2.40 Å (O–H···O 112°)", "H11": "1 O at 0.97 Å, facing 1 O at 1.92 Å (O–H···O 175°)", "Co": "4 O (2 at 1.97 and 2 at 2.60 Å) and 2 N at 1.99 and 2.07 Å", "C1, C2, C6, C11 and C14": "1 H at 1.08 Å and 2 C at 1.39 to 1.40 Å (C–C–C 119 to 120°)", "C3 and C4": "1 H at 1.08 to 1.09 Å, 1 N at 1.34 Å and 1 C at 1.39 to 1.40 Å (N–C–C 121 to 122°)", "C5 and C8": "2 C at 1.39 to 1.40 Å and 1 N at 1.40 to 1.42 Å", "C7 and C9": "2 O at 1.25 to 1.29 Å (121° apart) and 1 C at 1.49 Å", "C10 and C13": "3 C at 1.39 to 1.49 Å", "C12": "1 O at 1.22 Å, 1 N at 1.36 Å (O–C–N 126°) and 1 C at 1.52 Å", "O1 and O3": "1 C at 1.29 Å and 1 Co at 1.97 Å (C–O–Co 106°)", "O2 and O4": "1 C at 1.25 Å and 1 Co at 2.60 Å (C–O–Co 77°)", "O5": "2 H at 0.96 and 0.97 Å (106° apart)", "O6": "1 C at 1.22 Å"}, "shortest_distances_of_other_pairs_Å": {"Co–C": 2.62}, "lowest_mixture_of_other_formulas": [{"formula": "C", "share_of_atoms": 0.345}, {"formula": "(NH4)2CO3·H2O", "space_group": "Pnma", "share_of_atoms": 0.276, "formation_energy_eV_per_atom": -0.855, "structure_is_from": "OQMD"}, {"formula": "NH4CH2O2N", "space_group": "Ibam", "share_of_atoms": 0.229, "formation_energy_eV_per_atom": -0.731, "structure_is_from": "the Materials Project"}, {"formula": "(NH4)4(CO3)(HCO3)2·H2O", "space_group": "Fmm2", "share_of_atoms": 0.086, "formation_energy_eV_per_atom": -0.915, "structure_is_from": "the Materials Project"}, {"formula": "Co3O4", "space_group": "Fd-3m", "share_of_atoms": 0.065, "formation_energy_eV_per_atom": -1.409, "structure_is_from": "the Materials Project"}], "energy_above_that_mixture_meV_per_atom": 178, "lower_form_from_a_second_start": {"space_group": "P-1", "cell": {"a": 7.701, "b": 7.802, "c": 11.297, "alpha": 97.92, "beta": 96.71, "gamma": 98.1}, "sites": [["N", "2i", 0.0351, 0.3309, 0.1449], ["N", "2i", 0.1638, 0.3255, 0.46], ["N", "2i", 0.2946, 0.0737, 0.9579], ["H", "2i", 0.0232, 0.1293, 0.8122], ["H", "2i", 0.0724, 0.2758, 0.5103], ["H", "2i", 0.07, 0.9797, 0.4147], ["H", "2i", 0.223, 0.7146, 0.1199], ["H", "2i", 0.2051, 0.5905, 0.9049], ["H", "2i", 0.2352, 0.4352, 0.5133], ["H", "2i", 0.2743, 0.2443, 0.1806], ["H", "2i", 0.2651, -0.0074, 0.8764], ["H", "2i", 0.49, 0.5427, 0.9063], ["H", "2i", 0.4344, 0.1364, 0.6888], ["H", "2i", 0.528, 0.4152, 0.8009], ["H", "2i", 0.4937, 0.3963, 0.4119], ["Co", "2i", 0.0249, 0.4132, 0.3188], ["C", "2i", 0.0257, 0.1873, 0.9054], ["C", "2i", 0.1094, 0.7276, 0.0576], ["C", "2i", 0.1013, 0.6571, 0.9373], ["C", "2i", 0.168, 0.2504, 0.1107], ["C", "2i", 0.1675, 0.1746, 0.9913], ["C", "2i", 0.2051, 0.0237, 0.4017], ["C", "2i", 0.236, 0.7122, 0.3465], ["C", "2i", 0.2724, 0.2013, 0.4222], ["C", "2i", 0.2705, 0.7989, 0.665], ["C", "2i", 0.3107, 0.9017, 0.363], ["C", "2i", 0.4435, 0.2576, 0.4007], ["C", "2i", 0.4538, 0.0761, 0.0229], ["C", "2i", 0.4519, 0.8637, 0.6399], ["C", "2i", 0.4827, 0.9574, 0.3417], ["O", "2i", 0.0726, 0.6721, 0.3605], ["O", "2i", 0.1737, 0.9019, 0.7055], ["O", "2i", 0.2187, 0.6321, 0.6427], ["O", "2i", 0.3259, 0.5952, 0.3186], ["O", "2i", 0.4776, 0.4189, 0.876], ["O", "2i", 0.4781, 0.8152, 0.8892]]}}, "measured": ["Measured at an unlisted temperature: a = 7.813 Å, b = 7.941 Å, c = 11.673 Å, α = 100.09°, β = 95.84° and γ = 99.37° (Wang et al., Crystal Growth & Design, 2014; COD 4511401). The relaxed volume is 3.4% smaller. In the measured cell, the relaxed fractional coordinates put the farthest atom 0.68 Å from its measured place."], "notes_on_the_results": {"notes": ["The lowest orders that were compared lie within 1 meV per magnetic atom of each other, so in this method the crystal would order only below about 10 K, if at all, unless other pairs of spins couple more strongly.", "The strongest bonds, judged by their lengths, form layers and separate H₂O groups, and the shortest contact between those is H–O at 1.92 Å. Between atoms other than H it is N–O at 2.88 Å.", "Started from a learned potential's guess instead, DFT relaxes the crystal into another form, with space group P-1 and 9.15 Å³ per atom, which is 4 meV per atom lower. That form is antiferromagnetic, with moments of up to 2.43 μB within atomic spheres.", "Neighbours in that form: N1 has 2 C at 1.34 Å (120° apart) and 1 Co at 2.00 Å. N2 has 2 H at 1.02 Å (106° apart), 1 C at 1.42 Å and 1 Co at 2.06 Å (C–N–Co 114°). N3 has 1 H at 1.02 Å and 2 C at 1.35 and 1.39 Å (C–N–C 126°). H1, H3, H4, H5, H7, H10 and H12 have 1 C at 1.08 Å. H2, H6 and H8 have 1 N at 1.02 Å, and face 1 O at 1.97 to 2.00 Å (N–H···O 143 to 161°). H9 has 1 O at 0.97 Å, and faces 1 O at 2.17 Å (O–H···O 154°). H11 has 1 O at 0.97 Å, and faces 1 O at 1.86 Å (O–H···O 166°). Co has 4 O (2 at 1.97 to 1.98 and 2 at 2.54 to 2.67 Å) and 2 N at 2.00 and 2.06 Å. C1, C2, C6, C11 and C14 have 1 H at 1.08 Å and 2 C at 1.38 to 1.40 Å (C–C–C 119 to 120°). C3 and C4 have 1 H at 1.08 Å, 1 N at 1.34 Å and 1 C at 1.39 to 1.40 Å (N–C–C 121 to 122°). C5 and C8 have 1 N at 1.39 to 1.42 Å and 2 C at 1.39 to 1.40 Å. C7 and C9 have 2 O at 1.25 to 1.29 Å (121 to 122° apart) and 1 C at 1.49 Å. C10 and C13 have 3 C at 1.39 to 1.49 Å. C12 has 1 O at 1.23 Å, 1 N at 1.35 Å (O–C–N 126°) and 1 C at 1.53 Å. O1 and O3 have 1 C at 1.29 Å and 1 Co at 1.97 to 1.98 Å (C–O–Co 104 to 108°). O2 and O4 have 1 C at 1.25 Å and 1 Co at 2.54 to 2.67 Å (C–O–Co 76 to 79°). O5 has 2 H at 0.97 Å (104° apart). O6 has 1 C at 1.23 Å. The shortest Co–C distance is 2.61 Å.", "In that form the strongest bonds, judged by their lengths, form layers and separate H₂O groups, and the shortest contact between those is H–O at 1.86 Å. Between atoms other than H it is O–O at 2.81 Å.", "The other values and the later notes are of the crystal, and not of that form.", "The magnetic order is undecided, since the lowest states are too close to rank with confidence.", "The band gap is indirect, from the zone-boundary point k = (0.5, −0.5, 0) to the zone-boundary point k = (0, 0, 0.5). The least direct gap lies at the zone-boundary point k = (0, 0, 0.5). Here k is in the reciprocal axes of the conventional cell."]}, "run_times": {"relaxation_and_ground_state": ["The learned potential PET-OMat, first guess at the structure, which DFT may not use (72 atoms): 54 s on 4 vCPUs (AMD EPYC).", "r²SCAN+rVV10 single point, 46 runs: from 7 s (72 atoms, 12 k-points, spin-polarised, light settings) to 24 s (144 atoms, 9 k-points, spin-polarised, light settings) on 16 vCPUs (AMD EPYC), summing to 12 min.", "r²SCAN+rVV10 relaxation, 8 runs (72 atoms, spin-polarised): from 23 s (18 k-points, 2 steps) to 2.3 min (18 k-points, 22 steps) on 16 vCPUs (AMD EPYC), summing to 11 min.", "r²SCAN+rVV10 single point with band energies, 2 runs (72 atoms, 72 k-points, spin-polarised): 1.7 min (bands at 30 k-points) and 4.2 min (bands at 96 k-points) on 16 vCPUs (AMD EPYC).", "Together these used 7.8 vCPU-hours."]}}